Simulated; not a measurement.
{"formula": "Ag2PSe3", "space_group": "P2_12_12_1", "property": "point defect", "of": {"defect": "S on Se's site", "site": ["Se", "4a", 0.2364, 0.1962, 0.7867]}, "method": {"name": "r²SCAN supercell at one k-point, searched from several starting structures in PBEsol, corrected for its size, and set against HSE06's band edges", "program": "VASP 6.6.1, with our DFT code for the band edges and the permittivity, and pydefect 0.10.1 for the correction", "known_error": "This sort of defect wasn't checked systematically, but donors' levels deeper than 0.1 eV were 0.4 eV from measured ones on average, and anion vacancies' 0.6 eV; formation energies were 0.5 eV off for Schottky and Frenkel pairs, nearly all in halides, and a like calculation of neutral oxygen vacancies was 0.8 eV off."}, "notes": ["Charges from +2 to −2 were calculated, in a supercell of 96 atoms whose images lie 13.2 Å apart. There, at one mean-value k-point, away from Γ, VASP relaxed 19 defect structures with PBEsol, and then, with r²SCAN, the best at each charge that the defect held. A relaxation stops, often at its first step in the second functional, once it is predicted to gain under 4 meV more in the first or 8 meV in the second, and that gain is counted. One that runs out of steps may have up to 50 meV left. The size correction (after Kumagai and Oba) uses a static permittivity taken as 11.4 to 14.2 by axis. In our DFT code's perturbation theory with r²SCAN a polar vibration is too near zero in frequency to fix the permittivity, and that vibration is taken as real and very soft. Of three sites it is on the one that is lowest at a charge of 0, by 0.02 and 0.06 eV in PBEsol. Its other charges were started only there, and on another site its levels may differ. Of the six sites that Se has, only three were calculated.", "The remaining notes are on the crystal's structure and ground state.", "r²SCAN puts Cu's and Ag's filled d levels too high, so such a compound's gap is typically 0.6 to 1.1 eV too narrow, and can close."], "caution": "Some of these results are doubtful; see the notes after them.", "values": {"host_band_gap_eV": 1.87, "stable_charges": [0, -2], "further_charges_may_be_stable": true, "transition_levels": [{"charges": "0/-2", "above_valence_band_eV": 1.75, "below_conduction_band_eV": 0.12}], "formation_energy_with_fermi_level_at_valence_band_top_eV": {"0": 0.05, "-1": 1.87, "-2": 3.56}, "formation_energy_with_fermi_level_in_mid_gap_eV": 0.05, "growth_for_these_energies": {"favours_the_defect": "most", "chemical_potentials_from_elements_at_0_K_eV": {"S": -0.18, "Se": 0.0}, "in_equilibrium_with": ["solid Ag₂PS₃ from the Materials Project"]}, "capture_of_a_carrier": {"charge_before": -2, "captures": "hole", "zero_phonon_line_eV": 1.69, "relaxation_energy_eV": 1.03, "mean_phonon_energy_meV": 7, "huang_rhys_factor": 145.1, "classical_barrier_to_nonradiative_capture_eV": 0.1, "emission_peak_if_radiative_eV": 0.66, "emission_width_at_300_K_eV": 0.54}}, "structure": {"cell": {"a": 6.583, "b": 11.653, "c": 14.475}, "sites": [["Ag", "4a", 0.0325, 0.1966, 0.1094], ["Ag", "4a", 0.081, 0.3834, 0.6256], ["Ag", "4a", 0.0884, 0.6391, 0.6122], ["Ag", "4a", 0.2279, 0.2883, 0.3715], ["P", "4a", 0.07, 0.0049, 0.4558], ["P", "4a", 0.1112, 0.9707, 0.2991], ["Se", "4a", 0.0831, 0.6753, 0.0367], ["Se", "4a", 0.1103, 0.363, 0.9859], ["Se", "4a", 0.1288, 0.9868, 0.0187], ["Se", "4a", 0.1937, 0.4725, 0.2616], ["Se", "4a", 0.2051, 0.8831, 0.745], ["Se", "4a", 0.2364, 0.1962, 0.7867]], "relaxed_in": "r²SCAN", "starting_structure": "a measured one from the Crystallography Open Database"}, "ground_state": {"method": "r²SCAN", "program": "our DFT code", "energy_above_hull_meV_per_atom": 0, "magnetic_order": "none"}, "notes_on_the_results": {"notes": ["Aligned by the mean electrostatic potential, HSE06's valence-band top lies 0.37 eV below r²SCAN's, and its conduction-band bottom 0.18 eV above r²SCAN's, whose gap is 1.32 eV with the supercell's settings. Unless it is said below, a deep level stays put while those edges move, so its depth changes by that edge's shift.", "The level (0/−2) takes more than one electron at once, but there the charge −1 lies 0.07 eV higher, so near that a negative U isn't shown.", "At a charge of 0, it has 1 P at 2.01 Å and 1 Ag at 2.59 Å, where Se had 1 P at 2.20 Å and 1 Ag at 2.68 Å. At a charge of −2, it has 1 Se at 2.33 Å, 2 Ag at 2.47 to 2.51 Å and 1 P at 2.66 Å, where Se had 1 P at 2.20 Å and 1 Ag at 2.68 Å, and lies 0.7 Å off the site, and 2 Ag atoms have moved 0.9 to 1.0 Å off their sites.", "At a charge of −2 the defect can capture a hole from the valence-band top, which frees 1.69 eV. The atoms then move, by 17.9 amu^½ Å in mass-weighted distance, and give 1.03 eV to phonons, so the emission peaks at 0.66 eV. Of that relaxation, 0.07 eV is the correction for the cell's size, mostly for the ions' polarisation beyond it. The motion and its forces are only those within the cell. By the forces that set off that motion, the phonons' mean energy is 7 meV, and so the Huang–Rhys factor is 145. That makes the band 0.20 eV wide at half its height in the cold, and 0.54 eV at 300 K. The two states' parabolas cross 0.10 eV up, which is the classical barrier to capture without light. Any error in HSE06's gap passes into these energies. This capture is at the level (−1/−2), 1.69 eV above the valence-band top and 0.19 eV below the conduction-band bottom. That isn't among the levels above, since the state at a charge of −1 misses being stable by 0.07 eV where it comes nearest. In that state, with one unpaired electron and 55% of the atoms' spin on one Se and one P, it has 1 P at 2.02 Å and 1 Ag at 2.62 Å, where Se had 1 P at 2.20 Å and 1 Ag at 2.68 Å, and lies 0.3 Å off the site. Stiff modes rule the phonons' mean energy, so the Huang–Rhys factor is a lower bound. In our tests in GaN, this method's emission peaks were 0.15 to 0.9 eV too low.", "That near the conduction-band bottom, and at so high a charge, (0/−2) may not lie in the gap at all, given the error of the correction for the cell's size.", "With the Fermi level less than 0.09 eV below the conduction-band bottom its energy is below zero, so it would form until it had pushed the Fermi level back.", "The level (0/−2) lies inside r²SCAN's own conduction band, and would leave the gap if it moved with that edge to HSE06's. An electron that might trap itself beside it wasn't sought. Only the nearest neighbours are listed, so longer bonds may be left out."]}, "run_times": {"this_property": ["Our DFT code, r²SCAN single point (48 atoms, 8 k-points): 75 s on 4 vCPUs (AMD EPYC).", "Our DFT code, HSE06 single point with band energies (48 atoms, 4 k-points, bands at 3 k-points): 8.9 min on 32 vCPUs (Intel Xeon).", "Our DFT code, r²SCAN single point with band energies (48 atoms, 30 k-points, bands at 4 k-points): 68 s on 16 vCPUs (AMD EPYC).", "Our DFT code, r²SCAN DFPT Γ-point phonons, permittivity and Born charges with their ground state (48 atoms, 24 k-points, further k-points of its own for the field's response): 25 min on 16 vCPUs (AMD EPYC).", "pydefect, finite-size charge corrections, 18 runs: 2 to 3 s each on 4 vCPUs, summing to 45 s.", "Its runs, timed or not, include those on the perfect crystal, and any on an element, but not those behind its hull of competing phases."]}}